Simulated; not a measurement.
{"formula": "CrMoO4", "space_group": "Cmmm", "property": "quasiparticle band gap", "method": {"name": "G₀W₀ from HSE06, without phonons or spin–orbit coupling, but for the values that name the coupling", "program": "VASP 6.6.1", "known_error": "In our tests on 15 magnetic insulators of 3d metals, G₀W₀ from HSE06 was within 0.45 eV of the measured gap, mostly an optical one, in five of divalent manganese, and 0.8 to 1.8 eV too wide in the others, but in one more, which r²SCAN leaves nearly without a gap, it was 1.1 eV too narrow."}, "notes": ["The least direct gap is taken within one spin.", "VASP gives the quasiparticle levels, in the ground state's magnetic order, and our own scripts extrapolate them in k-points and basis and interpolate them between k-points.", "Coordinates of k are in the reciprocal axes of the conventional cell.", "The remaining notes are on the crystal's structure and ground state.", "The gap in r²SCAN+U may be too narrow, but a U on Mo or W can also open a gap in a crystal that is really a metal.", "r²SCAN+U can choose the wrong magnetic order, or give one to a crystal that really has none."], "caution": "Some of these results are doubtful; see the notes after them.", "structure": {"cell": {"a": 6.363, "b": 6.484, "c": 3.079}, "sites": [["Cr", "2a", 0, 0, 0], ["Mo", "2c", 0.5, 0, 0.5], ["O", "4h", 0.1997, 0, 0.5], ["O", "4i", 0, 0.3033, 0]], "relaxed_in": "r²SCAN+U (U = 1 eV on Cr and 2.7 eV on Mo)", "starting_structure": "a calculated one from the Materials Project"}, "values": {"band_gap_eV": 1.1, "gap_type": "indirect", "valence_top_at": "near k = (0.5, 0.5, 0.25)", "conduction_bottom_at": "Γ", "least_direct_gap_eV": 1.32, "least_direct_gap_at": "zone-boundary point k = (0, 1, 0)", "numerical_error_eV": 0.15, "band_gap_with_spin_orbit_eV": 1.09, "band_gap_in_HSE06_eV": 0.83, "distance_between_the_two_spins'_valence_tops_eV": 1.58, "distance_between_the_two_spins'_conduction_bottoms_eV": 0.87, "quasiparticle_weight_at_valence_top": 0.77, "quasiparticle_weight_at_conduction_bottom": 0.77}, "ground_state": {"method": "r²SCAN+U", "program": "our DFT code", "energy_above_hull_meV_per_atom": 0, "band_gap_eV": 0.22, "magnetic_order": "ferromagnetic"}, "notes_on_the_results": {"notes": ["The d orbitals of Cr and Mo are filled as in the ground state, but neither HSE06 nor G₀W₀ has a U.", "Both edges belong to the majority spin.", "In r²SCAN+U the valence-band top lies elsewhere, at the zone-boundary point k = (0, 1, 0).", "The valence top of the majority spin lies 1.58 eV above the other spin's, and the conduction bottom of the majority spin lies 0.87 eV below the other spin's. The two bottoms lie 1.23 eV apart in r²SCAN+U and 0.97 eV apart in HSE06.", "By their charge within the atoms' spheres, at the nearest k-points that were calculated, the states at the top are 55% Mo d and 28% O p, and those at the bottom 63% Mo d and 20% Cr d. Those at the other spin's bottom are 66% Mo d and 15% Cr d. In these runs HSE06's own gap is 0.83 eV, and these two states lie 0.87 eV apart in it. The electrons' permittivity ε∞, in the RPA on HSE06's orbitals, is 5.9 on the finest mesh, and 6.3 on the one before. The quasiparticles' weights Z are 0.77 at the top and 0.77 at the bottom.", "Convergence: meshes of 8 and 16 k-points, with the screening and the empty bands cut off at 100 eV, put the two edge states 0.91 eV apart. Extrapolating the mesh changes that by −0.02 eV, and extrapolating the basis by +0.21 eV. These steps are numerical, and only their sum is G₀W₀'s gap. The basis's effect was found by G₀W₀ from r²SCAN+U on a coarse mesh, with cutoffs of up to 400 eV, and carried to these states by a fit on their orbitals. The gap's numerical error is about ±0.15 eV, mostly from the basis. The error of the conduction bottoms' distance is about ±0.16 eV.", "With spin–orbit coupling and the spins along c, the gap is 1.09 eV and the two spins' conduction bottoms lie 0.88 eV apart. The shifts are those of like states in self-consistent r²SCAN+U, at the edges' k-points and others near them in energy. That run has a U of 4 eV, starts from the collinear filling of the d orbitals, and tries no other.", "HSE06 can hold up moments and open a false gap in a compound of a 4d or 5d metal that is really a metal, as many ruthenates and molybdates are.", "The remaining notes are on the crystal's structure and ground state.", "A U works against bonds between atoms of Mo or W, and favours moments in their place. In this crystal, atoms of Mo or W have moments, and their polyhedra share edges or faces. Not all such neighbours really bond. But if these do, their moments, their couplings and the gap may be false, and a form with shorter bonds may be more stable. An oxide may also seem much more stable than it is: of 36 with such moments, the U lowered the energy above the hull in 28, and by over 100 meV per atom in 11."]}, "run_times": {"this_property": ["VASP, G₀W₀@HSE06 quasiparticle energies with ground states in r²SCAN+U and HSE06, 2 runs (6 atoms, 176 bands, 100 eV screening cutoff, spin-polarised): 5.2 min (8 k-points) and 9.2 min (16 k-points) on 16 vCPUs (AMD EPYC).", "VASP, G₀W₀@r²SCAN+U quasiparticle energies with their ground state, 3 runs (6 atoms, 4 k-points, spin-polarised): from 88 s (176 bands, 100 eV screening cutoff) to 8.8 min (1,184 bands, 400 eV screening cutoff) on 16 vCPUs (AMD EPYC), summing to 13 min.", "VASP, r²SCAN+U band energies with and without spin–orbit coupling, including their ground state (6 atoms, 4 k-points, spin-polarised): 2.0 min on 16 vCPUs (AMD EPYC).", "Together these used 7.8 vCPU-hours."]}}